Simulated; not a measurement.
{"formula": "C4H5ON2I", "space_group": "P-1", "property": "Seebeck coefficient against doping and temperature", "of": {"carriers": "holes"}, "method": {"name": "Boltzmann equation at a constant relaxation time, on r²SCAN's bands with spin–orbit coupling and without rVV10", "program": "The DFT code and BoltzTraP2 26.3.1", "known_error": "In our only tests with gaps over 1 eV in r²SCAN, on three oxides and TiCoSb, whose gaps reach 2.2 eV, it fell short of all 14 measured coefficients, typically by a third."}, "notes": ["BoltzTraP2 interpolated the bands from 365 k-points that symmetry leaves distinct, and misses further points near the edges by about 1 meV.", "Each mass is that of one parabolic band with as many holes and the same conductivity or Seebeck coefficient.", "The values without an axis are for grains of all orientations side by side. In so low a symmetry the axes are the conductivity's principal ones, which are found anew at each doping and temperature.", "While one sign of carrier conducts, the coefficient depends on how the relaxation time changes with energy, and not on its length. The second set of values has scattering in proportion to the density of states, which in doped crystals missed measurements by more, nearly always falling short, and sometimes had the wrong sign.", "The highest power factor is sought among the dopings of 10¹⁷ to 10²¹ per cm³ that give the coefficient the carriers' own sign, and leave the Fermi level within 0.5 eV of the gap.", "Doping only moves the Fermi level in the static crystal's bands, which is crude at 10²¹ per cm³. Phonon drag and polarons are left out, and whether the crystal can be so doped or so heated isn't calculated.", "The remaining notes are on the crystal's structure and ground state.", "In a crystal of molecules, the gap in r²SCAN+rVV10 was typically 35 to 45% narrower than by G₀W₀ in our tests."], "structure": {"cell": {"a": 6.316, "b": 7.301, "c": 7.379, "alpha": 96.99, "beta": 98.24, "gamma": 113.7}, "sites": [["C", "2i", 0.0457, 0.1007, 0.2597], ["C", "2i", 0.1229, 0.0949, 0.78], ["C", "2i", 0.2517, 0.0942, 0.3602], ["C", "2i", 0.374, 0.1892, 0.8758], ["H", "2i", 0.3935, 0.1503, 1.0137], ["H", "2i", 0.4019, 0.7766, 0.5079], ["H", "2i", 0.4476, 0.3544, 0.8909], ["H", "2i", 0.4781, 0.1347, 0.7964], ["H", "2i", 0.5029, 0.3806, 0.3823], ["O", "2i", 0.0305, 0.2152, 0.7112], ["N", "2i", 0.2106, 0.9048, 0.3764], ["N", "2i", 0.461, 0.2554, 0.4398], ["I", "2i", 0.0069, 0.3573, 0.2084]], "relaxed_in": "r²SCAN+rVV10", "starting_structure": "a measured one from the Crystallography Open Database"}, "values": {"net_doping_per_cm3": [1e+18, 1e+19, 1e+20, 1e+21], "seebeck_coefficient_microvolt_per_K": {"300 K": [646, 448, 253, 81], "600 K": [717, 518, 321, 129], "900 K": [752, 554, 356, 159]}, "seebeck_coefficient_with_scattering_by_density_of_states_microvolt_per_K": {"300 K": [606, 408, 216, 49], "600 K": [676, 478, 280, 89], "900 K": [714, 515, 317, 121]}, "seebeck_coefficient_by_axis_microvolt_per_K": {"best conducting": {"300 K": [640, 442, 247, 74], "600 K": [707, 509, 311, 117], "900 K": [741, 543, 344, 148]}, "second": {"300 K": [649, 451, 256, 86], "600 K": [724, 526, 329, 139], "900 K": [762, 563, 365, 169]}, "third": {"300 K": [659, 461, 264, 86], "600 K": [725, 527, 329, 134], "900 K": [760, 561, 363, 166]}}, "conductivity_over_relaxation_time_1e18_per_ohm_m_s": {"300 K": [0.0094, 0.094, 0.94, 9.0], "600 K": [0.0085, 0.085, 0.84, 7.5], "900 K": [0.007, 0.07, 0.69, 6.1]}, "conductivity_over_relaxation_time_by_axis_1e18_per_ohm_m_s": {"best conducting": {"300 K": [0.014, 0.14, 1.4, 12], "600 K": [0.012, 0.12, 1.1, 9.8], "900 K": [0.0091, 0.091, 0.89, 7.6]}, "second": {"300 K": [0.0098, 0.098, 0.98, 9.7], "600 K": [0.0092, 0.092, 0.91, 8.5], "900 K": [0.0078, 0.078, 0.78, 7.1]}, "third": {"300 K": [0.0047, 0.048, 0.49, 5.1], "600 K": [0.0047, 0.047, 0.47, 4.3], "900 K": [0.004, 0.04, 0.39, 3.6]}}, "fermi_level_below_the_valence_band_top_eV": {"300 K": [-0.13, -0.07, -0.01, 0.1], "600 K": [-0.32, -0.2, -0.07, 0.08], "900 K": [-0.52, -0.35, -0.16, 0.04]}, "conductivity_mass_in_electron_masses": {"300 K": [3.0, 3.0, 3.0, 3.1], "600 K": [3.3, 3.3, 3.3, 3.7], "900 K": [4.0, 4.1, 4.1, 4.6]}, "seebeck_mass_in_electron_masses": {"300 K": [3.3, 3.3, 3.2, 2.8], "600 K": [2.8, 2.8, 2.8, 2.5], "900 K": [2.5, 2.5, 2.5, 2.2]}, "highest_power_factor_over_relaxation_time_1e10_W_per_m_K2_s": {"300 K": 7.7, "600 K": 14, "900 K": 16}, "doping_at_that_power_factor_per_cm3": {"300 K": 4e+20, "600 K": 5e+20, "900 K": 7e+20}, "seebeck_coefficient_at_that_power_factor_microvolt_per_K": {"300 K": 152, "600 K": 178, "900 K": 188}, "gap_of_these_bands_eV": 3.67}, "ground_state": {"method": "r²SCAN+rVV10", "program": "dft", "energy_above_hull_meV_per_atom": 380, "magnetic_order": "none"}, "notes_on_the_results": {"notes": ["The bands have a gap of 3.67 eV, against a gap of 3.68 eV without spin–orbit coupling.", "Within 0.3 eV of their top, the valence bands have maxima at Γ (one valley) and at the zone-boundary point k = (0, 0, 0.5) (one valley, 0.28 eV lower). Here k is in the reciprocal axes of the conventional cell. Valleys with a barrier of under 15 meV between them count as one.", "The remaining notes are on the crystal's structure and ground state.", "Its volume ends 6% smaller than in the measured structure from which it began. The calculation leaves out thermal and zero-point expansion."]}, "run_times": {"this_property": ["r²SCAN single point (26 atoms, 36 k-points): 13 s on 4 vCPUs (Intel Xeon).", "r²SCAN single point (26 atoms, 140 k-points): 22 s on 16 vCPUs (Intel Xeon).", "r²SCAN single point with band energies, 3 runs (26 atoms, 36 k-points): from 6 s (bands at 73 k-points) to 9 s (bands at 45 k-points) on 16 vCPUs (AMD EPYC), summing to 24 s.", "r²SCAN+SOC single point with band energies, 3 runs (26 atoms, 36 k-points): from 82 s (bands at 71 k-points) to 6.6 min (bands at 301 k-points) on 16 vCPUs (AMD EPYC), summing to 9.6 min.", "BoltzTraP2, band interpolation and Boltzmann transport (26 atoms, 8 bands, 365 irreducible k-points): 8 s on 4 vCPUs (AMD EPYC).", "BoltzTraP2, band interpolation and search for valleys (26 atoms, 8 bands, 365 irreducible k-points): 5 s on 4 vCPUs (AMD EPYC).", "Together these used 2.8 vCPU-hours."]}}